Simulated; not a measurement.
{"formula": "PbSnCl4", "space_group": "P2_1/c", "property": "refractive index and optical absorption", "method": {"name": "r²SCAN+rVV10 by independent particles, moved to HSE06's gap, without excitons, local fields, phonons or spin–orbit coupling", "program": "dft", "known_error": "In our tests on 54 crystals with direct gaps over 1.2 eV, it missed the refractive index measured below the gap by 3% on average, while Abbe numbers were about a quarter too high, and absorption near the edge was often only half the measured."}, "notes": ["If p, d or f levels of Pb form a band edge, spin–orbit coupling mixes them, which can shrink the spread between polarisations.", "The onsets share the error of HSE06's gap. In our tests on ten halides of Tl or Pb, HSE06 without spin–orbit coupling missed the measured gap by 0.3 eV on average, either way.", "In our tests on five halides of Tl or Pb, HSE06's gap with the coupling was 0.4 to 1.0 eV narrower than the measured one.", "The remaining notes are on the crystal's structure and ground state.", "Without spin–orbit coupling, the gap in r²SCAN+rVV10 of a halide of Tl or Pb is typically about 10% too narrow.", "With spin–orbit coupling a gap in r²SCAN+rVV10 is usually too narrow, so it needn't be nearer the real one than the gap without."], "caution": "Some of these results are doubtful; see the notes after them.", "structure": {"cell": {"a": 7.009, "b": 7.014, "c": 7.012, "beta": 90.29}, "sites": [["Pb", "2a", 0, 0, 0], ["Sn", "2d", 0.5, 0, 0.5], ["Cl", "4e", 0.1577, 0.1519, 0.3497], ["Cl", "4e", 0.3469, 0.6589, 0.3395]], "relaxed_in": "r²SCAN+rVV10", "starting_structure": "a calculated one from the Alexandria database"}, "values": {"refractive_index_at_long_wavelengths": 2.16, "electronic_permittivity": 4.66, "refractive_index_at_589_nm": 2.27, "refractive_index_at_589_nm_by_polarisation": {"at 37° from a": 2.26, "along b": 2.27, "at 37° from c": 2.27}, "birefringence_at_long_wavelengths": 0.008, "birefringence_at_589_nm": 0.01, "abbe_number": 14, "onset_of_direct_absorption_at_1_per_μm_eV": 3.46, "onset_above_band_gap_eV": 0.08, "onset_of_direct_absorption_at_10_per_μm_eV": 3.93, "direct_absorption_at_589_nm_per_μm": 0, "efficiency_of_an_ideal_solar_cell_0.5_μm_thick_by_direct_absorption_percent": 1.4}, "ground_state": {"method": "r²SCAN+rVV10", "program": "dft", "energy_above_hull_meV_per_atom": 56, "magnetic_order": "none"}, "notes_on_the_results": {"notes": ["Every transition is moved up by 0.50 eV, which makes the least direct gap 3.41 eV, as in HSE06. The band gap in HSE06 is 3.38 eV, and without phonons nothing is absorbed between the two.", "The transition across r²SCAN+rVV10's least direct gap, at Γ, is allowed: its Kane energy 2|p|²/m is 1.60 eV, as a mean over polarisations. Another strong transition lies only 0.03 eV higher, and isn't counted.", "Some polarisation reaches 1 per μm at 3.43 eV, and at 3.79 eV all of them do, a spread of 0.36 eV. The first polarisation lies along b and the last at 35° from a, 90° apart.", "Up to 10 eV, the mean ε₂, smoothed by 0.1 eV, has peaks of 5.4 at 4.5 eV, 5.2 at 5.3 eV and 9.6 at 6.3 eV.", "Spin–orbit coupling, which is left out, narrows the least direct gap by 0.78 eV, and may move the onsets by as much. The Abbe number would be lower, with the edge so near to blue light. A solar cell's efficiency could be far from this one."]}, "run_times": {"this_property": ["HSE06 single point with band energies (12 atoms, 36 k-points, bands at 4 k-points): 26 s on 16 vCPUs (Intel Xeon).", "r²SCAN+rVV10 single point with independent-particle optics (12 atoms, 48 k-points, 118 bands, k·p interpolation between the k-points): 64 s on 4 vCPUs (Intel Xeon).", "r²SCAN+rVV10 single point with independent-particle optics (12 atoms, 48 k-points, 1 k-point for the optics, 27 empty bands): 34 s on 4 vCPUs (Intel Xeon).", "Together these used 13 vCPU-minutes."]}}